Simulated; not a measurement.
{"formula": "ScRhAl", "space_group": "Pnma", "property": "electric field gradients and quadrupole couplings", "method": {"name": "r²SCAN", "program": "dft", "known_error": "In our tests on 74 crystals, 83 quadrupole couplings of various elements lay typically 10% from the measured ones, and within 25% four times in five, though small ones can be far off."}, "notes": ["The gradients are for atoms at rest. Vzz is the tensor's principal value of largest size. A coupling is the size of eQVzz/h, for the isotope's tabulated quadrupole moment Q (Stone, IAEA, INDC(NDS)-0833, 2021)."], "caution": "Some of these results are doubtful; see the notes after them.", "structure": {"cell": {"a": 6.387, "b": 4.181, "c": 7.607}, "sites": [["Sc", "4c", 0.0318, 0.25, 0.1782], ["Rh", "4c", 0.2563, 0.25, 0.8798], ["Al", "4c", 0.1428, 0.25, 0.5592]], "relaxed_in": "r²SCAN", "starting_structure": "a calculated one from the Alexandria database"}, "values": {"sites": {"Sc": {"Vzz_1e21_V_per_m2": 1.41, "asymmetry": 0.37, "isotope": "45Sc", "quadrupole_coupling_size_MHz": 7.5, "highest_NQR_line_MHz": 1.58}, "Rh": {"Vzz_1e21_V_per_m2": 9.32, "asymmetry": 0.28}, "Al": {"Vzz_1e21_V_per_m2": -1.36, "asymmetry": 0.81, "Vzz_axis": "at 59° to its shortest bond (to Rh)", "isotope": "27Al", "quadrupole_coupling_size_MHz": 4.81, "highest_NQR_line_MHz": 1.31}}}, "ground_state": {"method": "r²SCAN", "program": "dft", "energy_above_hull_meV_per_atom": 33, "magnetic_order": "none"}, "notes_on_the_results": {"notes": ["By Löwdin's projections, Al's p orbital along the axis of Vzz holds 0.88 electrons, and the two across it 0.77 each on average. These counts move charge from anions to cations, so they compare only between sites with like neighbours, and to about 0.03 electron. In our tests an imbalance of under 0.2 electron followed the gradient poorly.", "At Sc and Rh, a coarser mesh of k-points may change the gradient by up to a quarter, or by 0.04 × 10²¹ V/m² where it is small.", "Where the asymmetry is near 1, Vzz's sign and axis say little."]}, "run_times": {"this_property": ["r²SCAN single point with electric field gradients (12 atoms, 910 k-points): 12 s on 16 vCPUs (AMD EPYC).", "r²SCAN single point with electric field gradients (12 atoms, 432 k-points): 22 s on 4 vCPUs (AMD EPYC).", "r²SCAN single point (12 atoms, 432 k-points): 33 s on 4 vCPUs (AMD EPYC).", "Together these used 6.9 vCPU-minutes."]}}